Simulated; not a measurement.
{"material": "amorphous SiO₂/largely crystalline HfO₂ with an oxide layer of 50% Ca and 50% Pb", "family": "dipole layers between amorphous silica and largely crystalline hafnia", "design": {"dopant": "Ca", "codopant": "Pb", "share": 50}, "added_cations_1e14_per_cm2": {"Ca": 3.63, "Pb": 3.63}, "method": "Learned potentials made this structure. NEP89 quenched the two films, and PET-MAD relaxed them, and then, with every mass set to 25 u, melted the middle of the stack at 5000 K, held it at 3200 K for 4.5 ps, cooled it to 1400 K in 9 ps and then to 100 K, and relaxed it. r²SCAN at 500 eV (PAW, Γ point, dipole correction) then relaxed it for up to 12 steps, towards 0.12 eV/Å. Atoms tagged 0 stayed where the potentials put them, and those tagged 2 moved as one body. The undoped stacks' and crystalline oxides' values were calculated beforehand in the DFT code, with the same PAW files. A threshold shift is the vacuum step of a blank, which is the same stack with a layer of HfO₂, less this stack's.", "check_against_measurements": "This method missed its check: for six elements, differences between mean shifts were 0.32 V off, where 0.25 was allowed and predicting no change gives 0.44. That supports a large change's direction, and not its size. The other quantities are unchecked. No measured shift was compared for Ca. No measured shift was compared for Pb.", "limits": "There is no silicon channel, gate metal or fixed charge, and the layer was put at the interface by hand. The potentials have no explicit long-range electrostatics. PET-MAD's energies favour large dipoles more than r²SCAN's do, so it probably exaggerates differences between layers. The slab's free faces can set its gap. The melt's height is fixed by an assumed volume for each oxide, which the added thickness mostly repeats.", "note": "This is one small glass. Its step scatters from glass to glass by 0.6 to 1.2 V, depending on the layer, so only the mean of many is a prediction. A state's shares are as the DFT code divides it among the atoms, and another division would give other shares.", "zero_of_the_shifts": "The blank only adds HfO₂ to HfO₂, which should shift nothing, yet its vacuum step lies 0.26 ± 0.05 V from that of the stack with no layer, for an unknown cause. So the zero of these shifts is unsure by about that much, and those from the blank were mostly more negative than the measured ones.", "threshold_shift_of_all_cells_V": {"mean": -0.841, "standard_error": 0.073, "cells": 128, "mean_from_the_stack_with_no_layer": -0.576}, "r2SCAN": {"vacuum_step_hafnia_less_silica_eV": -1.647, "slab_gap_eV": 3.853, "highest_filled_state_shares": {"Si": 0.04, "O": 0.94, "Hf": 0.0, "Pb": 0.0, "Ca": 0.02}, "lowest_empty_state_shares": {"Si": 0.0, "O": 0.4, "Hf": 0.59, "Pb": 0.0, "Ca": 0.0}, "threshold_shift_V": -0.046, "largest_force_left_eV_per_angstrom": 0.116, "dopants": {"Ca": {"effective_coordination_number": 5.2, "oxygen_bond_angstrom": 2.367, "share_of_its_oxygens_on_Si": 0.43, "share_of_its_oxygens_on_Hf": 0.67}, "Pb": {"effective_coordination_number": 2.98, "oxygen_bond_angstrom": 2.33, "share_of_its_oxygens_on_Si": 0.78, "share_of_its_oxygens_on_Hf": 0.33}}, "Si_O_Si_bridges": 38, "oxygens_on_one_Si": 20, "O_O_bonds": 0}, "structure_from_the_learned_potentials": {"cell_angstrom": [10.5, 10.5, 29.0], "elements": "Si O O O O O Si O O O O O Si Si O Si O O O Si O O O Si O Si Si Si O O Si Si O Si Si Si O O O Si Si O Si O O Si O O O O O Si O Si O O O O Si O Si O Si O O O O O O O O O O O O O O O Hf Hf O O O O O Hf Hf Hf Hf O O O O O O O Hf O Hf Hf O Hf O Hf Hf O O O O O Hf O O O O O O Hf O O O Hf O O Hf Hf O Hf O O Hf O Hf Hf O Hf O O O O O O Hf Hf O O Pb O Pb Ca O Ca O O O Pb Pb O Ca Ca", "tags": "1101111100111111100001001000011101100010000010000010101010100010111001111112221212212121112122112122222122211121121221121211111222122122111222111111111111111111", "positions_angstrom": [[0.047, 2.88, 11.214], [4.925, 9.737, 17.312], [5.498, 1.942, 7.716], [7.361, 5.03, 11.514], [0.345, 1.881, 16.17], [3.796, 7.832, 9.924], [2.658, 6.845, 9.363], [1.16, 6.615, 14.809], [8.62, 5.064, 6.617], [3.021, 6.167, 7.923], [1.936, 0.334, 11.682], [5.208, 3.424, 14.726], [5.206, 8.356, 10.64], [9.584, 2.923, 16.274], [4.614, 4.99, 12.15], [5.732, 4.946, 15.218], [9.811, 4.289, 10.815], [2.45, 4.68, 5.714], [6.457, 4.384, 7.946], [3.416, 8.642, 6.178], [3.221, 0.674, 7.356], [8.321, 5.815, 9.148], [1.993, 8.897, 6.974], [6.089, 3.212, 6.894], [1.052, 8.765, 13.255], [8.752, 9.887, 7.239], [2.376, 6.126, 6.408], [6.188, 8.374, 7.729], [5.011, 3.895, 5.891], [3.652, 1.51, 9.777], [3.068, 5.586, 12.027], [2.698, 1.624, 11.104], [9.232, 0.253, 5.939], [8.732, 5.547, 10.708], [6.342, 9.798, 16.405], [0.744, 7.982, 7.5], [3.233, 3.182, 7.709], [9.786, 8.64, 7.411], [1.199, 7.603, 9.06], [7.53, 5.58, 7.733], [8.826, 3.444, 6.518], [0.48, 1.343, 7.557], [0.002, 1.269, 5.997], [3.533, 9.895, 5.147], [6.455, 5.62, 13.889], [3.462, 3.5, 6.11], [7.404, 2.807, 6.047], [4.726, 8.61, 7.111], [8.807, 0.345, 8.558], [3.287, 2.171, 5.203], [5.859, 7.16, 11.586], [3.953, 1.818, 8.258], [1.64, 2.857, 10.854], [2.821, 0.724, 5.75], [2.504, 5.708, 10.512], [9.991, 2.781, 5.59], [3.779, 1.999, 12.268], [9.069, 2.975, 8.06], [6.103, 5.73, 12.277], [6.768, 6.92, 7.311], [9.789, 1.638, 8.617], [0.836, 6.633, 6.57], [2.031, 7.694, 13.991], [7.237, 9.408, 7.065], [5.024, 9.624, 11.538], [9.993, 1.731, 10.196], [10.207, 2.485, 12.752], [3.229, 7.18, 5.497], [1.272, 0.677, 5.236], [9.378, 6.814, 11.454], [8.237, 2.289, 15.577], [6.194, 8.536, 9.334], [0.622, 5.075, 19.441], [8.661, 5.476, 20.157], [8.592, 1.868, 20.211], [10.058, 5.431, 23.803], [2.001, 5.437, 23.843], [7.569, 3.689, 22.035], [2.375, 2.048, 16.585], [0.853, 0.182, 23.423], [2.233, 4.502, 12.879], [10.095, 3.681, 21.846], [2.002, 8.93, 23.843], [4.355, 1.882, 17.273], [4.802, 5.443, 23.784], [1.311, 0.433, 19.918], [3.433, 8.936, 22.308], [9.528, 3.619, 19.689], [0.767, 9.041, 17.555], [10.195, 10.381, 18.799], [4.804, 1.942, 23.786], [2.204, 0.216, 18.114], [10.095, 7.183, 21.847], [4.844, 7.188, 21.826], [9.195, 3.203, 17.833], [7.729, 9.803, 17.261], [8.686, 5.439, 22.331], [1.126, 8.312, 19.705], [8.685, 1.939, 22.33], [0.853, 7.184, 23.425], [7.571, 7.191, 22.035], [6.094, 0.191, 23.418], [4.803, 8.94, 23.782], [3.409, 3.129, 13.876], [0.854, 3.682, 23.425], [2.315, 0.183, 22.025], [4.843, 3.686, 21.83], [3.262, 1.785, 20.105], [6.248, 9.89, 19.68], [3.243, 5.497, 20.185], [6.095, 3.69, 23.418], [10.07, 7.41, 17.734], [3.575, 9.2, 20.129], [7.243, 5.441, 23.847], [0.731, 2.338, 19.87], [2.317, 3.686, 22.028], [10.058, 8.939, 23.802], [4.346, 7.745, 16.449], [10.021, 4.369, 15.696], [2.005, 1.932, 23.842], [6.563, 1.496, 18.363], [6.095, 7.19, 23.415], [4.769, 7.217, 18.408], [6.24, 0.615, 15.438], [3.04, 7.407, 19.421], [6.246, 2.377, 16.58], [2.832, 1.31, 14.704], [3.434, 1.935, 22.311], [7.246, 1.942, 23.853], [7.567, 0.192, 22.036], [2.256, 3.764, 19.742], [7.243, 8.942, 23.848], [3.433, 5.438, 22.31], [4.689, 0.469, 18.959], [2.314, 7.186, 22.023], [8.685, 8.941, 22.329], [8.599, 8.626, 20.104], [2.343, 3.706, 15.429], [2.353, 3.636, 17.866], [4.842, 0.189, 21.829], [10.063, 1.933, 23.799], [10.093, 0.179, 21.844], [9.956, 7.081, 19.677], [8.046, 0.112, 19.144], [6.562, 4.405, 16.494], [3.154, 8.484, 14.89], [10.287, 8.966, 11.345], [2.924, 7.015, 12.768], [9.118, 8.395, 14.839], [0.618, 0.566, 14.006], [9.062, 10.135, 13.406], [6.375, 7.68, 19.962], [6.13, 8.389, 15.637], [2.4, 7.633, 17.473], [0.214, 9.551, 15.796], [10.39, 5.009, 13.59], [7.793, 1.414, 13.399], [4.528, 5.933, 15.657], [3.694, 10.169, 13.128], [1.287, 5.401, 16.713]]}, "structure_after_r2SCAN": {"cell_angstrom": [10.5, 10.5, 29.0], "elements": "Si O O O O O Si O O O O O Si Si O Si O O O Si O O O Si O Si Si Si O O Si Si O Si Si Si O O O Si Si O Si O O Si O O O O O Si O Si O O O O Si O Si O Si O O O O O O O O O O O O O O O Hf Hf O O O O O Hf Hf Hf Hf O O O O O O O Hf O Hf Hf O Hf O Hf Hf O O O O O Hf O O O O O O Hf O O O Hf O O Hf Hf O Hf O O Hf O Hf Hf O Hf O O O O O O Hf Hf O O Pb O Pb Ca O Ca O O O Pb Pb O Ca Ca", "tags": "1101111100111111100001001000011101100010000010000010101010100010111001111112221212212121112122112122222122211121121221121211111222122122111222111111111111111111", "positions_angstrom": [[0.101, 2.976, 11.164], [4.93, 10.085, 17.143], [5.498, 1.942, 7.716], [7.347, 5.086, 11.477], [0.395, 2.163, 16.067], [3.786, 7.95, 9.863], [2.682, 6.915, 9.326], [1.286, 6.826, 14.713], [8.62, 5.064, 6.617], [3.021, 6.167, 7.923], [2.128, 0.492, 11.873], [5.271, 3.752, 14.696], [5.189, 8.458, 10.599], [9.63, 3.191, 16.128], [4.62, 5.131, 12.239], [5.803, 5.272, 15.166], [9.843, 4.375, 10.762], [2.45, 4.68, 5.714], [6.457, 4.384, 7.946], [3.416, 8.642, 6.178], [3.221, 0.674, 7.356], [8.326, 5.848, 9.125], [1.993, 8.897, 6.974], [6.089, 3.212, 6.894], [0.845, 8.788, 13.109], [8.752, 9.887, 7.239], [2.376, 6.126, 6.408], [6.188, 8.374, 7.729], [5.011, 3.895, 5.891], [3.674, 1.507, 9.779], [3.09, 5.746, 11.975], [2.818, 1.74, 11.147], [9.232, 0.253, 5.939], [8.721, 5.601, 10.677], [6.33, 10.162, 16.214], [0.744, 7.982, 7.5], [3.233, 3.182, 7.709], [9.786, 8.64, 7.411], [1.198, 7.623, 9.057], [7.53, 5.58, 7.733], [8.826, 3.444, 6.518], [0.48, 1.343, 7.557], [0.002, 1.269, 5.997], [3.533, 9.895, 5.147], [6.554, 5.883, 13.83], [3.462, 3.5, 6.11], [7.404, 2.807, 6.047], [4.726, 8.61, 7.111], [8.807, 0.345, 8.558], [3.287, 2.171, 5.203], [5.846, 7.24, 11.5], [3.953, 1.818, 8.258], [1.695, 2.914, 10.842], [2.821, 0.724, 5.75], [2.599, 5.756, 10.445], [9.991, 2.781, 5.59], [3.949, 2.258, 12.198], [9.069, 2.975, 8.06], [6.133, 5.859, 12.244], [6.768, 6.92, 7.311], [9.789, 1.638, 8.617], [0.836, 6.633, 6.57], [2.035, 7.926, 13.806], [7.237, 9.408, 7.065], [5.062, 9.725, 11.505], [10.035, 1.788, 10.189], [10.242, 2.619, 12.706], [3.229, 7.18, 5.497], [1.272, 0.677, 5.236], [9.312, 6.903, 11.411], [8.282, 2.574, 15.416], [6.203, 8.594, 9.318], [0.615, 5.462, 19.184], [8.664, 5.896, 19.971], [8.602, 2.277, 20.04], [10.09, 5.862, 23.608], [2.032, 5.867, 23.648], [7.6, 4.119, 21.84], [2.426, 2.364, 16.462], [0.884, 0.612, 23.228], [2.211, 4.681, 12.795], [10.127, 4.111, 21.651], [2.034, 9.361, 23.648], [4.406, 2.211, 17.164], [4.834, 5.873, 23.589], [1.319, 0.86, 19.75], [3.465, 9.366, 22.113], [9.519, 4.012, 19.489], [0.781, 9.45, 17.385], [10.211, 10.793, 18.622], [4.836, 2.373, 23.591], [2.216, 0.596, 17.956], [10.126, 7.613, 21.652], [4.875, 7.618, 21.631], [9.177, 3.487, 17.668], [7.712, 10.174, 17.076], [8.718, 5.869, 22.136], [1.151, 8.691, 19.519], [8.717, 2.369, 22.135], [0.885, 7.614, 23.23], [7.603, 7.621, 21.84], [6.125, 0.621, 23.223], [4.834, 9.371, 23.587], [3.503, 3.421, 13.786], [0.886, 4.113, 23.23], [2.346, 0.613, 21.83], [4.874, 4.116, 21.635], [3.264, 2.199, 19.937], [6.284, 10.212, 19.498], [3.229, 5.92, 19.996], [6.127, 4.12, 23.223], [10.062, 7.84, 17.553], [3.582, 9.641, 19.933], [7.274, 5.871, 23.652], [0.732, 2.753, 19.701], [2.349, 4.116, 21.833], [10.09, 9.37, 23.607], [4.338, 8.108, 16.27], [10.082, 4.643, 15.583], [2.036, 2.363, 23.647], [6.597, 1.849, 18.234], [6.127, 7.621, 23.22], [4.793, 7.599, 18.224], [6.188, 0.978, 15.254], [3.077, 7.831, 19.238], [6.308, 2.717, 16.443], [2.947, 1.613, 14.63], [3.466, 2.366, 22.116], [7.277, 2.372, 23.658], [7.599, 0.623, 21.841], [2.266, 4.164, 19.575], [7.274, 9.372, 23.653], [3.465, 5.868, 22.115], [4.722, 0.822, 18.804], [2.346, 7.616, 21.828], [8.717, 9.372, 22.134], [8.646, 9.031, 19.916], [2.414, 4.009, 15.308], [2.437, 3.978, 17.726], [4.873, 0.619, 21.634], [10.094, 2.363, 23.604], [10.125, 0.61, 21.648], [9.994, 7.469, 19.477], [8.064, 0.488, 18.963], [6.639, 4.749, 16.44], [3.134, 8.811, 14.646], [10.11, 9.054, 11.218], [2.923, 7.215, 12.61], [9.235, 8.64, 14.64], [0.783, 0.718, 13.79], [9.113, 10.349, 13.171], [6.471, 7.988, 19.726], [6.075, 8.79, 15.388], [2.432, 8.062, 17.298], [0.296, 9.86, 15.588], [10.455, 5.295, 13.502], [7.982, 1.729, 13.194], [4.602, 6.281, 15.553], [4.139, 10.529, 13.261], [1.332, 5.688, 16.611]]}, "run_times": ["melt and quench of 2 cells with the learned potential PET-MAD, 64 runs (160 atoms): 2,418 to 5,605 s each on 4 vCPUs (AMD EPYC, Intel Xeon).", "r²SCAN relaxation, 128 runs (160 atoms): 101 to 1,026 s each on 16 vCPUs (AMD EPYC, Intel Xeon).", "HSE06 single point, 4 runs (160 atoms): 413 to 654 s each on 16 vCPUs (AMD EPYC)."]}